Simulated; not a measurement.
{"material": "amorphous Ga₀.₇Hf₀.₃O₁.₂N₀.₃ on GaN", "family": "amorphous insulators on GaN and silicon carbide", "design": {"channel": "GaN", "host": "Ga", "guest": "Hf", "share": 0.3, "nitrogen": 0.2}, "what": "one cell of amorphous Ga₀.₇Hf₀.₃O₁.₂N₀.₃", "formula": "Ga32Hf14N14O55", "method": "Quenched from the melt with the learned potential PET-MAD, which also gave the vibrations, and relaxed with its cell in r²SCAN (our DFT code). The gap with vibrations is from one snapshot, so its difference from the gap at rest is noisy. A gap is at Γ. It passes over one filled level for every 20 anions, and up to as many empty ones that are spread over fewer than ten atoms. The optical permittivity is from r²SCAN in VASP.", "check_against_measurements": {"summary": "Barriers for holes were compared with 18 photoemission values from three groups, mostly of simple oxides on GaN. A change of insulator within one group's values was 0.63 eV off, against 1.03 eV for predicting no change, but among the metal oxides alone it was hardly better than predicting no change. Barriers for electrons failed the same check (1.6 eV off, no better than no change), and oxynitrides, the interface's own dipole and the other properties are unchecked.", "properties": {"barrier for holes": {"bar": "missed, with an error in a change of 0.63 eV, where 0.5 was allowed and predicting no change gives 1.03", "least_change_taken_as_resolved": "0.65 eV"}}, "failed": {"barrier for electrons": "an error in a change of 1.63 eV, against a bar of 0.50 and 1.60 for predicting no change"}}, "known_limit": "Against 12 measured cases on GaN and SiC, ten of this method's conduction edges were within about 0.8 eV, as often high as low. MgO's was about 3 eV too low, and that of an oxide of Al and Ti 1.5 eV too high. So a change in the barrier for electrons between insulators was no better than predicting none.", "caveats": ["By our own rule, a cell is partly crystallised if its cations' strongest Bragg peak is over half a perfect crystal's. Glassy ones have 0.15 to 0.4 of it, and some lie between.", "The hybrid's gaps of these glasses can miss those of real films by about 2 eV either way. Silica's is 9.9 eV against a measured 8.9 (Afanas'ev and Stesmans, 2000), and MgO's barriers on GaN are 2.3 eV for holes and 0.1 for electrons, against a measured 1.2 and 2.8 (Supardan and colleagues, 2019)."], "quench_ps": 15.0, "partly_crystallised": false, "density_g_cm3": 6.464, "optical_permittivity_zz": 4.023, "gap_ev": {"r2scan": 2.893, "hse06": 3.858, "dielectric_dependent_pbe0": 4.578, "dielectric_dependent_pbe0_with_vibrations": 4.283}, "cations": {"Ga": {"anions_around": 4.25, "median_bond_angstrom": 1.899}, "Hf": {"anions_around": 6.0, "median_bond_angstrom": 2.103}}, "largest_force_left_ev_angstrom": 0.041, "structure_from_learned_potential": {"lattice_angstrom": [[11.42, 0.0, 0.0], [0.0, 11.42, 0.0], [0.0, 0.0, 11.42]], "sites_fractional": [["N", 0.5119, 0.6301, 0.7477], ["Ga", 0.5306, 0.9441, 0.1764], ["N", 0.8285, 0.011, 0.6965], ["O", 0.1265, 0.17, 0.5956], ["Ga", 0.9564, 0.9198, 0.6322], ["O", 0.589, 0.8774, 0.8456], ["Hf", 0.2059, 0.1132, 0.2459], ["Hf", 0.4391, 0.783, 0.8395], ["Ga", 0.6078, 0.6313, 0.6098], ["O", 0.7808, 0.1297, 0.4199], ["O", 0.4392, 0.8891, 0.4272], ["Ga", 0.6747, 0.6337, 0.3573], ["O", 0.1978, 0.2924, 0.221], ["Hf", 0.387, 0.092, 0.96], ["O", 0.7208, 0.7375, 0.6587], ["Hf", 0.3884, 0.3192, 0.1863], ["Ga", 0.2377, 0.8485, 0.6686], ["Ga", 0.1719, 0.3862, 0.8916], ["N", 0.6148, 0.9696, 0.5913], ["Hf", 0.4168, 0.0633, 0.4258], ["N", 0.2424, 0.0093, 0.393], ["N", 0.0674, 0.5376, 0.1651], ["O", 0.3708, 0.1705, 0.2869], ["O", 0.1171, 0.5337, 0.9247], ["O", 0.3349, 0.5557, 0.5608], ["Hf", 0.2864, 0.8312, 0.3539], ["O", 0.2193, 0.1055, 0.8834], ["O", 0.5366, 0.1972, 0.46], ["Ga", 0.7074, 0.8614, 0.9691], ["O", 0.0626, 0.1597, 0.3709], ["O", 0.8048, 0.5559, 0.2684], ["Ga", 0.2214, 0.5825, 0.2015], ["N", 0.5439, 0.6888, 0.4732], ["O", 0.9971, 0.6959, 0.8557], ["O", 0.4946, 0.1283, 0.8098], ["O", 0.9023, 0.3742, 0.4819], ["O", 0.2115, 0.7773, 0.5242], ["Ga", 0.955, 0.6223, 0.2554], ["Hf", 0.0537, 0.6846, 0.0238], ["N", 0.9299, 0.7482, 0.1483], ["O", 0.6899, 0.3591, 0.3887], ["Ga", 0.8268, 0.407, 0.3229], ["Ga", 0.023, 0.8997, 0.1535], ["O", 0.3905, 0.8901, 0.7034], ["Ga", 0.4779, 0.028, 0.6775], ["Ga", 0.8603, 0.7087, 0.4921], ["Hf", 0.4208, 0.4789, 0.7111], ["O", 0.3291, 0.4807, 0.1299], ["O", 0.8046, 0.8235, 0.8491], ["O", 0.7272, 0.203, 0.9043], ["O", 0.3608, 0.3298, 0.6214], ["Ga", 0.6156, 0.2526, 0.7927], ["O", 0.1523, 0.4031, 0.4766], ["O", 0.1613, 0.8607, 0.2328], ["Ga", 0.1311, 0.6274, 0.7904], ["Ga", 0.0659, 0.3698, 0.1542], ["O", 0.9382, 0.7579, 0.6258], ["O", 0.5432, 0.0584, 0.0562], ["O", 0.5587, 0.29, 0.1824], ["O", 0.7397, 0.6034, 0.9125], ["Ga", 0.7318, 0.1001, 0.5806], ["Ga", 0.1167, 0.0478, 0.489], ["O", 0.108, 0.5546, 0.6564], ["Ga", 0.2002, 0.3169, 0.6067], ["Ga", 0.5198, 0.7127, 0.1363], ["N", 0.6533, 0.8283, 0.1234], ["N", 0.2711, 0.6404, 0.3429], ["O", 0.116, 0.9576, 0.6856], ["O", 0.8056, 0.5027, 0.7037], ["Hf", 0.8996, 0.1184, 0.2947], ["O", 0.3171, 0.47, 0.8602], ["Hf", 0.4264, 0.5737, 0.4016], ["O", 0.9956, 0.1191, 0.8615], ["Ga", 0.8388, 0.0829, 0.8472], ["Ga", 0.472, 0.3331, 0.5018], ["N", 0.4845, 0.6486, 0.9837], ["Hf", 0.8382, 0.6592, 0.7804], ["O", 0.9985, 0.6422, 0.4138], ["O", 0.3679, 0.8999, 0.9505], ["O", 0.2543, 0.7314, 0.7858], ["Ga", 0.7919, 0.8248, 0.2229], ["O", 0.89, 0.9575, 0.2328], ["Ga", 0.598, 0.8496, 0.4672], ["Ga", 0.2715, 0.8645, 0.0828], ["O", 0.0507, 0.0811, 0.1376], ["Ga", 0.3437, 0.5656, 0.9926], ["N", 0.699, 0.2454, 0.6519], ["Ga", 0.7057, 0.8894, 0.7203], ["O", 0.108, 0.857, 0.0166], ["O", 0.7624, 0.1631, 0.1848], ["N", 0.4047, 0.8315, 0.1921], ["O", 0.7516, 0.5759, 0.4968], ["Ga", 0.593, 0.5588, 0.884], ["O", 0.5594, 0.4519, 0.5784], ["O", 0.3708, 0.249, 0.0273], ["Ga", 0.0354, 0.3224, 0.4022], ["O", 0.5701, 0.0326, 0.3061], ["O", 0.1481, 0.3042, 0.7595], ["O", 0.278, 0.038, 0.103], ["N", 0.9459, 0.315, 0.2563], ["Hf", 0.754, 0.4, 0.5755], ["O", 0.4189, 0.4014, 0.3648], ["N", 0.7484, 0.788, 0.3812], ["Ga", 0.1236, 0.1221, 0.7519], ["O", 0.3672, 0.0941, 0.5865], ["O", 0.0951, 0.3007, 0.0066], ["Ga", 0.0955, 0.135, 0.9911], ["O", 0.5508, 0.4021, 0.8245], ["O", 0.5466, 0.603, 0.2553], ["O", 0.7876, 0.0058, 0.9854], ["Hf", 0.1617, 0.6019, 0.5019], ["O", 0.2382, 0.6815, 0.0614], ["Hf", 0.6349, 0.205, 0.3099], ["Ga", 0.6915, 0.126, 0.0439], ["O", 0.9782, 0.9721, 0.4821]]}, "structure_after_r2scan": {"lattice_angstrom": [[11.318, 0.016, 0.233], [0.016, 11.536, -0.158], [0.233, -0.158, 11.432]], "sites_fractional": [["N", 0.5176, 0.6275, 0.7437], ["Ga", 0.5279, 0.9427, 0.1747], ["N", 0.8279, 0.0158, 0.6987], ["O", 0.1231, 0.1657, 0.5979], ["Ga", 0.9611, 0.9186, 0.6422], ["O", 0.5865, 0.8784, 0.8434], ["Hf", 0.2094, 0.1203, 0.2458], ["Hf", 0.4401, 0.78, 0.8357], ["Ga", 0.6195, 0.6332, 0.6078], ["O", 0.785, 0.1286, 0.4113], ["O", 0.4401, 0.8894, 0.4266], ["Ga", 0.6779, 0.6359, 0.355], ["O", 0.2056, 0.2984, 0.2227], ["Hf", 0.3838, 0.0826, 0.9593], ["O", 0.7282, 0.7479, 0.6499], ["Hf", 0.3963, 0.3165, 0.1837], ["Ga", 0.2382, 0.8479, 0.6736], ["Ga", 0.1709, 0.3875, 0.8913], ["N", 0.6171, 0.9717, 0.5892], ["Hf", 0.4148, 0.0623, 0.4243], ["N", 0.2425, 0.0096, 0.3852], ["N", 0.0742, 0.5371, 0.168], ["O", 0.3729, 0.1762, 0.2902], ["O", 0.1066, 0.5306, 0.9205], ["O", 0.3326, 0.5563, 0.5609], ["Hf", 0.2867, 0.8288, 0.355], ["O", 0.2161, 0.1025, 0.887], ["O", 0.5333, 0.196, 0.4606], ["Ga", 0.702, 0.8762, 0.9686], ["O", 0.0592, 0.1595, 0.3734], ["O", 0.8067, 0.551, 0.2668], ["Ga", 0.2286, 0.5811, 0.2028], ["N", 0.5449, 0.6884, 0.477], ["O", 0.9949, 0.6974, 0.8622], ["O", 0.4919, 0.1267, 0.8083], ["O", 0.8979, 0.3782, 0.4837], ["O", 0.2116, 0.7763, 0.5291], ["Ga", 0.9565, 0.6192, 0.2603], ["Hf", 0.0559, 0.6774, 0.0269], ["N", 0.929, 0.7399, 0.1546], ["O", 0.6882, 0.3562, 0.387], ["Ga", 0.8284, 0.408, 0.3256], ["Ga", 0.0247, 0.8828, 0.1645], ["O", 0.3925, 0.8882, 0.7045], ["Ga", 0.4756, 0.0278, 0.6746], ["Ga", 0.8579, 0.7148, 0.4978], ["Hf", 0.4189, 0.4822, 0.7058], ["O", 0.3409, 0.4775, 0.1284], ["O", 0.803, 0.83, 0.8469], ["O", 0.7154, 0.2148, 0.9061], ["O", 0.3559, 0.3322, 0.6174], ["Ga", 0.6104, 0.2539, 0.7903], ["O", 0.1507, 0.399, 0.4796], ["O", 0.1573, 0.8437, 0.2422], ["Ga", 0.1297, 0.6268, 0.791], ["Ga", 0.0738, 0.3726, 0.1582], ["O", 0.9463, 0.757, 0.6292], ["O", 0.5357, 0.0495, 0.0525], ["O", 0.571, 0.2645, 0.1655], ["O", 0.7425, 0.6099, 0.9146], ["Ga", 0.7375, 0.0997, 0.5767], ["Ga", 0.1119, 0.0485, 0.4841], ["O", 0.1018, 0.5525, 0.6582], ["Ga", 0.1942, 0.3141, 0.6073], ["Ga", 0.525, 0.7115, 0.1323], ["N", 0.6546, 0.83, 0.1223], ["N", 0.2752, 0.6378, 0.3458], ["O", 0.1157, 0.9556, 0.6998], ["O", 0.7749, 0.5182, 0.7007], ["Hf", 0.9058, 0.1244, 0.2745], ["O", 0.3161, 0.4712, 0.8597], ["Hf", 0.4299, 0.5736, 0.4039], ["O", 0.9895, 0.1262, 0.8651], ["Ga", 0.83, 0.0936, 0.8497], ["Ga", 0.4678, 0.3338, 0.4944], ["N", 0.4898, 0.6499, 0.9794], ["Hf", 0.8387, 0.6693, 0.7815], ["O", 0.9989, 0.6413, 0.4168], ["O", 0.3646, 0.8936, 0.9508], ["O", 0.2554, 0.7274, 0.7834], ["Ga", 0.79, 0.825, 0.2215], ["O", 0.8916, 0.9572, 0.2267], ["Ga", 0.5967, 0.8478, 0.4697], ["Ga", 0.2732, 0.8583, 0.0872], ["O", 0.0532, 0.0955, 0.1417], ["Ga", 0.3537, 0.5619, 0.9922], ["N", 0.7002, 0.2456, 0.6487], ["Ga", 0.7049, 0.8965, 0.7181], ["O", 0.1119, 0.8498, 0.0246], ["O", 0.7704, 0.167, 0.1791], ["N", 0.4041, 0.828, 0.1918], ["O", 0.7524, 0.578, 0.4925], ["Ga", 0.6001, 0.5579, 0.8745], ["O", 0.5558, 0.4489, 0.5711], ["O", 0.373, 0.2394, 0.0301], ["Ga", 0.0337, 0.3212, 0.4054], ["O", 0.5697, 0.0338, 0.3019], ["O", 0.1487, 0.2998, 0.7627], ["O", 0.2793, 0.0303, 0.1098], ["N", 0.9519, 0.3175, 0.259], ["Hf", 0.7447, 0.4015, 0.5762], ["O", 0.4309, 0.4021, 0.3563], ["N", 0.7498, 0.7887, 0.381], ["Ga", 0.1239, 0.1201, 0.7546], ["O", 0.3619, 0.0878, 0.5879], ["O", 0.0997, 0.304, 0.0095], ["Ga", 0.0878, 0.1414, 0.9917], ["O", 0.5478, 0.4044, 0.8183], ["O", 0.5504, 0.6079, 0.253], ["O", 0.7708, 0.0217, 0.9843], ["Hf", 0.158, 0.6049, 0.505], ["O", 0.2423, 0.6735, 0.061], ["Hf", 0.641, 0.1997, 0.3128], ["Ga", 0.6692, 0.1494, 0.0503], ["O", 0.9837, 0.959, 0.4903]]}, "run_times": ["r²SCAN and HSE06 on the channel's crystal in our DFT code (4 atoms): 11 s on 16 vCPUs (Intel Xeon).", "melt, quench and vibrations of the glass with PET-MAD, 6 runs (115 atoms): 919 to 2,031 s each on 4 vCPUs (AMD EPYC, Intel Xeon).", "r²SCAN relaxation of the glass in our DFT code, 6 runs (115 atoms): 330 to 796 s each on 16 vCPUs (Intel Xeon).", "levels of the glass in our DFT code, once with HSE06 and twice with dielectric-dependent PBE0, 6 runs (115 atoms): 589 to 948 s each on 16 vCPUs (Intel Xeon).", "melt and quench of the insulator on the channel with PET-MAD, 10 runs (301 atoms): 1,231 to 2,508 s each on 16 vCPUs (AMD EPYC).", "r²SCAN relaxation of the stack in our DFT code, 10 runs (391 atoms): 452 to 1,225 s each on 16 vCPUs (AMD EPYC, Intel Xeon)."]}